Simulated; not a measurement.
{"material": "amorphous SiO₂/largely crystalline HfO₂ with an oxide layer of 75% Ta and 25% Ce", "family": "dipole layers between amorphous silica and largely crystalline hafnia", "design": {"dopant": "Ce", "codopant": "Ta", "share": 75}, "added_cations_1e14_per_cm2": {"Ce": 1.81, "Ta": 5.44}, "method": "Learned potentials made this structure. NEP89 quenched the two films, and PET-MAD relaxed them, and then, with every mass set to 25 u, melted the middle of the stack at 5000 K, held it at 3200 K for 4.5 ps, cooled it to 1400 K in 9 ps and then to 100 K, and relaxed it. r²SCAN at 500 eV (PAW, Γ point, dipole correction) then relaxed it for up to 12 steps, towards 0.12 eV/Å. Atoms tagged 0 stayed where the potentials put them, and those tagged 2 moved as one body. The undoped stacks' and crystalline oxides' values were calculated beforehand in the DFT code, with the same PAW files. A threshold shift is the vacuum step of a blank, which is the same stack with a layer of HfO₂, less this stack's.", "check_against_measurements": "This method missed its check: for six elements, differences between mean shifts were 0.32 V off, where 0.25 was allowed and predicting no change gives 0.44. That supports a large change's direction, and not its size. The other quantities are unchecked. No measured shift was compared for Ce.", "limits": "There is no silicon channel, gate metal or fixed charge, and the layer was put at the interface by hand. The potentials have no explicit long-range electrostatics. PET-MAD's energies favour large dipoles more than r²SCAN's do, so it probably exaggerates differences between layers. The slab's free faces can set its gap. The melt's height is fixed by an assumed volume for each oxide, which the added thickness mostly repeats.", "note": "This is one small glass. Its step scatters from glass to glass by 0.6 to 1.2 V, depending on the layer, so only the mean of many is a prediction. A state's shares are as the DFT code divides it among the atoms, and another division would give other shares.", "zero_of_the_shifts": "The blank only adds HfO₂ to HfO₂, which should shift nothing, yet its vacuum step lies 0.26 ± 0.05 V from that of the stack with no layer, for an unknown cause. So the zero of these shifts is unsure by about that much, and those from the blank were mostly more negative than the measured ones.", "threshold_shift_of_all_cells_V": {"mean": -0.377, "standard_error": 0.063, "cells": 125, "mean_from_the_stack_with_no_layer": -0.113}, "r2SCAN": {"vacuum_step_hafnia_less_silica_eV": -0.846, "slab_gap_eV": 1.355, "highest_filled_state_shares": {"O": 0.95, "Si": 0.0, "Hf": 0.05, "Ta": 0.0, "Ce": 0.0}, "lowest_empty_state_shares": {"O": 0.03, "Si": 0.0, "Hf": 0.0, "Ta": 0.0, "Ce": 0.97}, "threshold_shift_V": -0.799, "largest_force_left_eV_per_angstrom": 0.552, "dopants": {"Ce": {"effective_coordination_number": 4.83, "oxygen_bond_angstrom": 2.223, "share_of_its_oxygens_on_Si": 0.5, "share_of_its_oxygens_on_Hf": 0.3}, "Ta": {"effective_coordination_number": 4.39, "oxygen_bond_angstrom": 1.912, "share_of_its_oxygens_on_Si": 0.15, "share_of_its_oxygens_on_Hf": 0.73}}, "Si_O_Si_bridges": 45, "oxygens_on_one_Si": 7, "O_O_bonds": 0}, "structure_from_the_learned_potentials": {"cell_angstrom": [10.5, 10.5, 30.0], "elements": "O O O O O O Si Si Si O O O Si O Si Si Si Si O O O O O Si O O O Si O O Si O O O Si O O O Si O O Si O O O O O Si Si O Si O O O O O Si O O Si O Si O Si Si Si O O Si O O O O Hf Hf O Hf Hf O O Hf O O O Hf O O O O O O O Hf O Hf O O O O O Hf Hf O O O Hf Hf Hf O Hf O Hf O O O Hf O Hf O O O O O Hf O O O O O Hf O O Hf O Hf O O O Hf O O Hf Hf O O O O O Ta O Ta O O O O Ta Ce Ta O O O O O O O O O Ta O Ta Ce", "tags": "110011000000110100011000011101011011011011000001000010111000010101010111122221121222212121222121212221222112111121121212212111122212111111112212111111111111111111111111111", "positions_angstrom": [[0.712, 8.946, 12.597], [2.463, 5.648, 10.56], [2.245, 6.961, 6.151], [9.739, 0.756, 5.364], [0.728, 1.045, 11.293], [7.35, 10.253, 10.043], [4.377, 3.445, 6.932], [8.325, 4.834, 6.713], [2.793, 5.748, 7.079], [3.972, 4.904, 6.3], [1.731, 2.239, 9.002], [9.006, 8.667, 5.692], [6.178, 1.548, 13.574], [5.647, 8.43, 12.344], [6.05, 4.673, 8.94], [7.904, 0.522, 11.362], [5.438, 9.182, 6.768], [8.047, 7.608, 6.489], [8.058, 1.578, 7.135], [2.942, 2.077, 11.566], [3.705, 7.927, 10.706], [2.16, 9.079, 7.902], [0.265, 2.458, 6.941], [9.608, 6.411, 8.724], [4.755, 3.789, 8.492], [7.062, 4.091, 10.052], [0.37, 10.122, 15.58], [0.21, 10.015, 11.465], [3.973, 8.956, 6.093], [8.137, 4.436, 12.504], [6.451, 1.424, 7.013], [8.3, 2.079, 11.11], [6.766, 2.852, 14.504], [10.213, 9.863, 7.571], [0.916, 5.379, 11.037], [0.867, 3.736, 11.075], [1.187, 9.284, 5.494], [5.301, 5.907, 9.808], [3.2, 1.101, 12.871], [9.506, 5.06, 7.825], [10.027, 5.847, 10.211], [0.156, 7.528, 13.222], [5.422, 9.258, 8.412], [1.712, 4.614, 7.551], [3.032, 2.526, 6.818], [6.487, 8.022, 6.362], [5.645, 2.652, 6.301], [3.735, 6.488, 9.946], [9.346, 2.083, 6.275], [3.34, 6.514, 8.392], [2.411, 8.58, 6.366], [6.914, 4.845, 7.559], [6.812, 0.471, 12.527], [8.411, 7.38, 8.098], [0.543, 9.368, 10.038], [9.154, 10.133, 11.804], [1.572, 2.309, 10.677], [0.404, 7.352, 8.495], [8.251, 6.157, 5.776], [1.647, 2.975, 7.573], [6.047, 0.08, 6.209], [4.391, 9.129, 11.591], [5.942, 1.275, 8.546], [7.387, 3.389, 11.493], [10.173, 9.781, 5.95], [5.873, 10.421, 9.419], [8.738, 3.546, 5.791], [4.795, 10.361, 10.593], [0.667, 8.96, 8.515], [4.396, 3.14, 16.082], [3.353, 10.001, 12.542], [4.513, 1.61, 13.677], [8.71, 5.978, 17.214], [2.016, 4.454, 23.103], [9.013, 4.448, 23.109], [0.264, 0.313, 22.812], [0.27, 7.038, 24.205], [8.977, 10.41, 18.888], [5.37, 9.409, 20.941], [7.267, 5.563, 22.825], [2.043, 0.428, 19.16], [7.267, 0.314, 22.818], [5.519, 5.894, 24.636], [0.249, 3.034, 22.621], [3.766, 1.785, 24.204], [10.318, 6.56, 19.634], [2.014, 0.645, 24.622], [2.516, 4.671, 13.918], [5.513, 3.082, 24.589], [5.35, 1.734, 20.634], [2.025, 8.338, 24.568], [3.783, 8.287, 22.616], [0.261, 1.786, 24.204], [3.7, 1.768, 18.718], [3.774, 7.04, 24.204], [1.441, 6.428, 17.225], [9.02, 8.335, 24.582], [0.817, 9.255, 18.654], [2.02, 5.898, 24.628], [2.008, 3.084, 24.571], [5.52, 9.699, 23.1], [0.355, 8.265, 20.524], [9.016, 0.64, 24.629], [3.769, 0.314, 22.81], [5.524, 8.336, 24.579], [7.081, 2.946, 20.552], [5.656, 0.234, 19.312], [5.519, 4.449, 23.112], [7.69, 1.151, 19.845], [3.791, 3.07, 20.474], [1.971, 4.309, 20.918], [7.509, 7.651, 17.754], [5.511, 0.639, 24.627], [2.126, 1.799, 20.663], [2.07, 7.036, 20.707], [7.264, 1.786, 24.211], [5.439, 4.217, 20.965], [9.015, 9.699, 23.102], [8.07, 3.45, 16.455], [9.022, 5.892, 24.633], [3.774, 3.035, 22.623], [9.297, 9.462, 20.746], [3.771, 5.562, 22.82], [0.644, 8.425, 16.654], [6.066, 1.378, 17.655], [1.557, 3.581, 16.208], [7.459, 3.97, 18.914], [9.007, 3.083, 24.587], [7.262, 3.032, 22.626], [2.018, 9.703, 23.096], [7.102, 9.42, 18.667], [0.266, 5.56, 22.819], [3.705, 8.354, 20.47], [3.17, 4.23, 18.643], [0.34, 2.928, 20.507], [9.017, 3.925, 20.947], [0.031, 1.242, 19.427], [2.052, 9.576, 20.913], [1.721, 5.689, 19.25], [3.597, 5.916, 15.826], [0.264, 8.285, 22.619], [7.272, 7.039, 24.211], [8.422, 4.203, 14.664], [7.273, 8.284, 22.621], [3.692, 6.925, 18.868], [9.235, 8.628, 17.399], [0.822, 7.356, 14.767], [9.764, 2.249, 14.728], [1.502, 5.347, 15.27], [8.795, 0.838, 17.085], [0.74, 1.418, 15.389], [0.758, 6.25, 12.401], [6.601, 0.595, 14.952], [5.152, 5.691, 12.667], [6.05, 2.846, 12.249], [3.845, 7.33, 17.016], [4.817, 4.4, 14.141], [7.313, 1.699, 16.335], [1.986, 1.342, 13.985], [6.949, 5.643, 14.604], [0.201, 4.204, 18.918], [3.794, 9.733, 18.964], [1.812, 1.307, 17.157], [7.664, 6.638, 19.433], [2.721, 8.715, 16.548], [10.268, 4.975, 14.785], [5.667, 7.68, 16.872], [8.837, 5.226, 18.887], [9.038, 7.45, 13.229], [3.068, 2.912, 17.259], [7.011, 6.803, 12.759]]}, "structure_after_r2SCAN": {"cell_angstrom": [10.5, 10.5, 30.0], "elements": "O O O O O O Si Si Si O O O Si O Si Si Si Si O O O O O Si O O O Si O O Si O O O Si O O O Si O O Si O O O O O Si Si O Si O O O O O Si O O Si O Si O Si Si Si O O Si O O O O Hf Hf O Hf Hf O O Hf O O O Hf O O O O O O O Hf O Hf O O O O O Hf Hf O O O Hf Hf Hf O Hf O Hf O O O Hf O Hf O O O O O Hf O O O O O Hf O O Hf O Hf O O O Hf O O Hf Hf O O O O O Ta O Ta O O O O Ta Ce Ta O O O O O O O O O Ta O Ta Ce", "tags": "110011000000110100011000011101011011011011000001000010111000010101010111122221121222212121222121212221222112111121121212212111122212111111112212111111111111111111111111111", "positions_angstrom": [[0.68, 8.918, 12.499], [2.491, 5.587, 10.51], [2.245, 6.961, 6.151], [9.739, 0.756, 5.364], [0.679, 1.052, 11.256], [7.326, 10.245, 10.046], [4.377, 3.445, 6.932], [8.325, 4.834, 6.713], [2.793, 5.748, 7.079], [3.972, 4.904, 6.3], [1.731, 2.239, 9.002], [9.006, 8.667, 5.692], [6.144, 1.596, 13.537], [5.603, 8.487, 12.314], [6.05, 4.673, 8.94], [7.868, 0.541, 11.354], [5.438, 9.182, 6.768], [8.047, 7.608, 6.489], [8.058, 1.578, 7.135], [2.911, 2.042, 11.57], [3.675, 7.917, 10.699], [2.16, 9.079, 7.902], [0.265, 2.458, 6.941], [9.608, 6.411, 8.724], [4.755, 3.789, 8.492], [7.05, 4.108, 10.062], [0.108, 9.826, 15.117], [0.161, 10.034, 11.437], [3.973, 8.956, 6.093], [8.088, 4.489, 12.478], [6.451, 1.424, 7.013], [8.27, 2.1, 11.119], [6.775, 2.925, 14.516], [10.213, 9.863, 7.571], [0.938, 5.338, 10.97], [0.846, 3.713, 11.034], [1.187, 9.284, 5.494], [5.329, 5.945, 9.761], [3.118, 1.079, 12.901], [9.506, 5.06, 7.825], [10.022, 5.835, 10.198], [0.098, 7.498, 13.053], [5.422, 9.258, 8.412], [1.712, 4.614, 7.551], [3.032, 2.526, 6.818], [6.487, 8.022, 6.362], [5.645, 2.652, 6.301], [3.744, 6.48, 9.938], [9.346, 2.083, 6.275], [3.34, 6.514, 8.392], [2.411, 8.58, 6.366], [6.914, 4.845, 7.559], [6.729, 0.518, 12.462], [8.411, 7.38, 8.098], [0.476, 9.388, 10.013], [9.118, 10.167, 11.825], [1.562, 2.291, 10.667], [0.404, 7.352, 8.495], [8.251, 6.157, 5.776], [1.647, 2.975, 7.573], [6.047, 0.08, 6.209], [4.33, 9.152, 11.566], [5.942, 1.275, 8.546], [7.373, 3.409, 11.497], [10.173, 9.781, 5.95], [5.849, 10.425, 9.418], [8.738, 3.546, 5.791], [4.739, 10.372, 10.561], [0.667, 8.96, 8.515], [4.336, 3.165, 15.842], [3.297, 9.983, 12.538], [4.477, 1.592, 13.65], [8.577, 5.984, 16.47], [1.852, 4.267, 22.716], [8.849, 4.261, 22.722], [0.1, 0.126, 22.424], [0.105, 6.85, 23.817], [8.856, 10.244, 18.628], [5.214, 9.266, 20.536], [7.103, 5.376, 22.437], [1.894, 0.269, 18.816], [7.103, 0.127, 22.431], [5.354, 5.707, 24.248], [0.084, 2.847, 22.233], [3.601, 1.598, 23.817], [10.154, 6.38, 19.083], [1.85, 0.458, 24.234], [2.532, 4.422, 13.624], [5.349, 2.895, 24.201], [5.233, 1.571, 20.261], [1.86, 8.15, 24.18], [3.619, 8.1, 22.228], [0.096, 1.599, 23.816], [3.626, 1.532, 18.304], [3.61, 6.852, 23.816], [1.422, 6.362, 16.878], [8.856, 8.148, 24.194], [0.636, 9.108, 18.344], [1.856, 5.711, 24.24], [1.843, 2.897, 24.183], [5.355, 9.512, 22.712], [0.189, 8.022, 20.132], [8.852, 0.452, 24.242], [3.604, 0.127, 22.422], [5.36, 8.149, 24.192], [6.969, 2.815, 20.172], [5.469, 0.085, 18.937], [5.355, 4.262, 22.724], [7.645, 1.025, 19.577], [3.677, 2.886, 20.113], [1.776, 4.14, 20.53], [7.336, 7.633, 17.226], [5.346, 0.452, 24.24], [2.013, 1.637, 20.27], [1.893, 6.837, 20.294], [7.099, 1.598, 23.824], [5.28, 4.056, 20.592], [8.851, 9.512, 22.715], [8.322, 3.518, 16.445], [8.858, 5.705, 24.246], [3.609, 2.848, 22.235], [9.13, 9.225, 20.388], [3.607, 5.374, 22.432], [0.474, 8.264, 16.389], [6.243, 1.421, 17.426], [1.594, 3.784, 16.09], [7.26, 3.932, 18.58], [8.842, 2.896, 24.2], [7.097, 2.845, 22.239], [1.853, 9.516, 22.708], [6.943, 9.335, 18.26], [0.101, 5.373, 22.431], [3.559, 8.164, 20.098], [3.066, 4.032, 18.349], [0.168, 2.781, 20.132], [8.872, 3.704, 20.586], [-0.087, 1.042, 19.153], [1.9, 9.376, 20.529], [1.568, 5.494, 18.845], [3.499, 6.048, 15.326], [0.099, 8.098, 22.231], [7.107, 6.852, 23.823], [8.365, 4.412, 14.639], [7.109, 8.097, 22.234], [3.574, 6.775, 18.485], [9.068, 8.612, 17.049], [0.719, 7.232, 14.566], [9.508, 2.117, 14.534], [1.49, 5.265, 14.883], [9.049, 0.843, 16.808], [0.38, 1.12, 15.232], [0.815, 6.228, 12.319], [6.651, 0.633, 14.853], [5.087, 5.694, 12.427], [6.023, 2.891, 12.262], [3.632, 7.361, 16.669], [4.741, 4.398, 13.938], [7.498, 1.728, 16.138], [1.867, 1.27, 13.96], [6.77, 5.733, 14.418], [0.004, 4.017, 18.482], [3.652, 9.535, 18.573], [1.546, 1.271, 16.856], [7.565, 6.466, 18.737], [2.487, 8.753, 16.263], [10.274, 4.8, 14.423], [5.435, 7.76, 16.481], [8.693, 5.002, 18.135], [8.991, 7.39, 13.023], [2.967, 2.774, 16.932], [6.905, 6.805, 12.558]]}, "run_times": ["melt and quench of 2 cells with the learned potential PET-MAD, 64 runs (171 atoms): 2,213 to 5,624 s each on 4 vCPUs (AMD EPYC, Intel Xeon).", "r²SCAN relaxation, 128 runs (171 atoms): 453 to 12,162 s each on 16 vCPUs (AMD EPYC, Intel Xeon).", "HSE06 single point, 4 runs (171 atoms): 829 to 1,451 s each on 16 vCPUs (Intel Xeon)."]}